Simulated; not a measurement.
{"defect": "a dangling bond on Si, backed by three Si", "passivant": "F", "place": "0.6 Å into the Si from interface 2, the lower (001) face of Si under Al₂O₃", "stack": "Al₂O₃ on Si(001)", "series": ["one dangling bond's passivants (at H126, a dangling bond on Si, backed by three Si) in a stack of Al₂O₃ on Si(001), by the passivant", "F on the dangling bonds in a stack of Al₂O₃ on Si(001)"], "model": "The clean cell has 255 atoms and is 10.9 × 10.9 Å in the plane. It repeats 17 Å of Si and 15 Å of amorphous Al₂O₃, with no vacuum. The cell is a periodic stack of 17 Å of Si(001), at its own r²SCAN lattice in the plane, and 15 Å of amorphous Al₂O₃, of about 3.2 g/cm³. The channel's two faces have 24 Si–O and 4 Si–H bonds, and 2 Si–Si between their own atoms. The film has just enough oxygen to close every shell. The learned potentials NEP89 and PET-MAD melted the film and cooled it over about 110 ps, with restraints that kept the faces' chosen bonds, the layers and a small dipole, and kept it from crystallising. It was chosen from several such quenches for a clean gap and a weak field in the channel, in r²SCAN. r²SCAN made and undid 12 defects in it, to let it settle, and relaxed its atoms and its period. A real interface has many local structures, and this is only one model. The disorder of so small a cell leaves a built-in field of about 0.7 V/nm in the film, in HSE06, which shifts its levels with depth.", "method": "Plane-wave PAW DFT in our DFT code, with waves that fade out about a cutoff of 510 eV and end at 561, the one k-point (¼, ¼, ¼) and 0.01 eV of Gaussian smearing. The meta-GGA r²SCAN and the screened hybrid HSE06 each relaxed all the atoms, at a fixed lattice. The learned potential PET-MAD, which knows no charge, relaxed 11 starts of the bare defect and 40 with the passivant, and proposed their forms. Rough neutral single points, and then the relaxed states' orbitals, suggested which charges could be stable with the Fermi level between about -1.6 and 2.0 eV on HSE06's scale below. No charge past ±4 was tried, nor past ±2 in a cell that differs from the clean one only by an O atom or an added H. r²SCAN relaxed the likeliest forms, and any that were built by rule, with the charge +1, 0 or −1 when bare and 0 with the passivant. In each charge that the passivated one held, it also relaxed any new form among the lowest two that another learned potential found from those forms and 32 or more distortions. For the passivated defect that search had two rounds, whose starts and forms are counted together, repeats included. The second had more and other distortions, and handed up to twice as many forms to r²SCAN. HSE06 relaxed the lowest of them, and further starts. Each charge's lowest state was then solved again with a free spin and a search for lower electronic states. A charge counts only if it stays at the defect, and its periodic images are removed by this study's own solution of Komsa and Pasquarello's model for layered dielectrics. The single points are only of the charges that HSE06 holds. So small a cell can't show a shallow level. A layer's band edges are calculated apart, in the same functional on a k-mesh, and lined up by the potential at its inner atoms. They are the bulk material's, and lack a thin layer's confinement, though a monolayer's are those of the lone sheet. A crystal's have r²SCAN's shift from spin–orbit coupling, which nothing else has, and a glass's lie in the tails of its bands. No energy has vibrations or temperature.", "known_errors": "Against 10 measured activation energies of H₂'s reaction with dangling bonds and of the H's loss, with zero-point terms, HSE06 was 0.35 eV off on average (16% of their size). That missed our marks, but beat predicting no change between like cases. The others' mean misses were: HISS 0.36 eV (17%), r²SCAN 0.39 eV (18%). At the Si and Ge of a channel, its barriers counted from H₂ in the gas were on average 0.33 eV too low (21%), and its energies to free an H atom 0.48 eV too high (18%). Some of the measured barriers count from H₂ dissolved in the oxide, which could move that first error by 0.1 eV (6%) either way. Those are all in Si, SiGe, SiC or SiO₂, and no other material's, passivant's or step's energy was checked. r²SCAN's anharmonic X–H stretches were on average 2.6% from 12 measured ones, some of them on free surfaces. That failed our check, as it did no better between like cases than predicting no change. Against 10 measured levels of dangling bonds at Si and SiC under SiO₂, HSE06 was 0.58 eV off on average (28% of the gap). That failed our check, as it did no better between like cases than predicting no change. On Si its +1/0 levels were on average 0.31 eV too low (28%), and its 0/−1 levels 0.13 eV too high (12%). On SiC those of a C adatom over a second-layer C, which may not be the measured centre, were 2.01 eV too high (62%). Against 46 measured levels of main-group defects in bulk crystals, placed in the middle of such stacks' channels, HSE06 gave a value for 43, and was 0.13 eV off on average (7% of the gap). That missed our marks, but beat predicting no change between like cases. Against 24 measured levels of transition metals placed likewise, HSE06 was 0.18 eV off on average (13% of the gap). That passed our check. Against 9 measured levels in insulators, which are less surely assigned, HSE06 gave a value for 7, and was 0.54 eV off on average (8% of the insulator's calculated gap), mostly too low. That missed our marks, but beat predicting no change between like cases. Against 36 measured valence offsets at insulators, HSE06 was 0.73 eV off on average (36% of their size), mostly too low. That missed our marks, but beat predicting no change between like cases. HSE06's isotropic hyperfine couplings were a median of 22% from 9 measured ones. That missed our marks, but beat predicting no change between like cases. This stack's HSE06 barrier for holes from Si into amorphous Al₂O₃, as a mean over its interfaces, is 0.44 eV (14%) under the median of 4 laboratories' measurements, which span 0.8 eV. This stack's HSE06 barrier for electrons from the valence edge of Si into amorphous Al₂O₃, as a mean over its interfaces, is 0.74 eV (22%) under the median of 2 laboratories' measurements. A 4×4 k-mesh moved r²SCAN's formation energies of seven defects by up to 0.03 eV (about 1%) in a stack on Si that is 12 Å wide, and a Si vacancy's by 0.18 eV (about 5%) in one of 11 Å. The search for forms had one round unless the method says two, and it can miss a lower one, above all in a glass. After one round, a harder search put some charge over 0.1 eV lower in r²SCAN in 18 of 70 random defects, by 0.55 eV on average (19% of those formation energies) and up to 1.3. After two, a third round did so in 8 of 50 others, by 0.47 eV on average (23% of those formation energies) and up to 1.0. A state with fewer than two unpaired electrons had our DFT code's light search for lower electronic states, and its standard one lowered none of 180 such states. In 139 defects, VASP's r²SCAN levels on the same structures differed by 0.02 eV on average (0.8% of the first layer's HSE06 gap). In 73 cases drawn at random, a wider search from another seed found a passivated form over 0.1 eV lower in r²SCAN for 21, by up to 3.44 eV (74% of its binding energy). In 69 cases, VASP's r²SCAN binding energy on the same structures differed by 0.03 eV on average (0.5%).", "notes": ["The stack was built round an H atom at this site, so a larger passivant may have less room than one that was there as the insulator grew.", "In each charge the search preferred forms in which the passivant stays as a cap on that atom. One with other bonds can be lower.", "The lone interstitial: In HSE06's charge +1 it brings the new bonds Si41–F256 and Si50–F256. In HSE06's charge −1 it brings the new bond Si26–F256.", "With the passivant: No other charge was run, as no form had an orbital at the defect that could take one in that range. This cell can't show a shallow level.", "With the passivant: The defect may have further levels in its own layer's wider gap, since a charge whose orbital lies in the bands of Si can't be kept on it here.", "The interstitial F that some binding energies count from isn't at the named place in every charge. In HSE06 its charge −1 lies 5.7 Å into the Si."], "conventions": "Edges, levels and orbitals count from each functional's own valence edge of Si, where that layer comes nearest to the bare defect, though a lone interstitial inside that layer counts from the edge at its own place. A built-in field makes that edge vary with depth, which moves any energy that changes the charge. A binding energy is what it takes to remove the passivant, and a reaction energy is negative where passivation gives energy off. An energy at an edge or at mid-gap has the Fermi level there in Si, and each defect in its lowest held charge. Atoms keep their numbers in the clean stack, added ones follow those, and z runs across the layers. Each near atom is at its periodic image nearest the defect, so a bond may cross the cell's edge. An IAO charge is an atom's charge in our DFT code's intrinsic atomic orbitals.", "band_edges_eV": {"HSE06": {"Si": {"valence": 0.0, "conduction": 1.13}, "amorphous Al₂O₃": {"valence": -3.43, "conduction": 2.01}}, "HISS": {"Si": {"valence": 0.0, "conduction": 1.41}, "amorphous Al₂O₃": {"valence": -3.88, "conduction": 2.63}}, "TASK": {"Si": {"valence": 0.0, "conduction": 1.0}, "amorphous Al₂O₃": {"valence": -3.11, "conduction": 3.01}}, "r²SCAN": {"Si": {"valence": 0.0, "conduction": 0.76}, "amorphous Al₂O₃": {"valence": -2.83, "conduction": 1.54}}, "G₀W₀ from HSE06, in the bulk crystal, on HSE06's scale, with no like correction to the defect's levels": {"known_error": "G₀W₀'s edges aren't shown to be better than the hybrids'. It has no vertex terms or vibrations, its gap of Si is 1.41 eV, or 26% over the 1.12 measured at room temperature, and a start from r²SCAN made seven crystals' gaps 6 to 15% narrower.", "Si": {"valence": -0.55, "conduction": 0.86}}}, "binding_energy_eV": {"against a free F atom": {"with both in charge 0": {"HSE06": 5.77, "HISS": 5.87, "r²SCAN": 5.9}, "at the valence edge": {"HSE06": 5.75, "HISS": 5.74, "r²SCAN": 5.9}, "at mid-gap": {"HSE06": 5.77, "HISS": 5.87, "r²SCAN": 5.9}, "at the conduction edge": {"HSE06": 5.4, "HISS": 5.57, "r²SCAN": 5.64}}, "against interstitial F, as found at one place 8.0 Å into the Si": {"at the valence edge, where HSE06 gives that the charge +1": {"HSE06": 2.58, "r²SCAN": 2.77}, "at mid-gap, where HSE06 gives that the charge +1": {"HSE06": 3.17, "r²SCAN": 3.15}, "at the conduction edge, where HSE06 gives that the charge −1": {"HSE06": 2.76, "r²SCAN": 2.89}}}, "reaction_energy_at_mid-gap_eV": {"exchanging atoms with F₂ molecules": {"HSE06": -4.99, "HISS": -5.22, "r²SCAN": -5.05}, "from HF, giving off 1/2 H₂": {"HSE06": -2.09, "HISS": -2.18, "r²SCAN": -2.23}}, "effect on the gap of Si": {"bare, it has a deep level in the gap; with the passivant, it is neutral across the gap": ["HSE06", "HISS", "r²SCAN"]}, "lowest_held_charges_as_the_Fermi_level_rises_through_that_gap": {"bare": {"HSE06": ["+1", "0", "−1"], "HISS": ["+1", "0", "−1"], "TASK": ["0", "−1"], "r²SCAN": ["0", "−1"]}, "passivated": {"HSE06": ["0"], "HISS": ["0"], "r²SCAN": ["0"]}}, "charge_transition_levels_eV": {"bare": {"+1/0": {"HSE06": 0.02, "HISS": 0.13, "TASK": -0.4, "r²SCAN": -0.25}, "0/−1": {"HSE06": 0.76, "HISS": 1.11, "TASK": 0.39, "r²SCAN": 0.5}}, "passivated": "No deep level was found."}, "agreement_of_the_functionals": {"spread_of_the_binding_energy_at_mid-gap": "0.13 eV, or 2% of HSE06's binding energy", "all_give_the_reaction_with_the_elements_one_sign": true, "all_give_one_effect_on_the_gap": true}, "bare_at_mid-gap_in_HSE06": [{"charge": "0", "net_spin_moment_mu_B": 1, "atoms": [{"atom": "Si8", "bonds_angstrom": {"Si16": 2.33, "Si15": 2.331, "Si5": 2.393}, "bond_angles_degrees": [107.6, 109.2, 111.8], "iao_charge": -0.06, "iao_charge_in_the_clean_stack": 0.07}], "largest_move_of_a_host_atom_angstrom": {"within 5 Å": 0.07, "beyond": 0.01}, "hirshfeld_spins": {"Si8": 0.58}, "hyperfine_couplings_MHz": [{"atom": "Si8", "isotope": "Si-29", "isotropic": -276.8, "principal_values": [-412.9, -209.4, -208.2]}, {"atom": "Si23", "isotope": "Si-29", "isotropic": -39.3, "principal_values": [-46.4, -36.4, -35.0]}, {"atom": "Si22", "isotope": "Si-29", "isotropic": -29.9, "principal_values": [-35.8, -27.5, -26.3]}, {"atom": "Si5", "isotope": "Si-29", "isotropic": -10.9, "principal_values": [-19.5, -7.1, -6.2]}], "localised_orbitals": [{"eV": -0.3, "spin": "up", "filling": 1.0, "share_on_the_near_atoms": 0.58, "largest_shares": {"Si8": 0.27, "Si15": 0.05, "Si23": 0.04, "Si16": 0.04}}, {"eV": 1.17, "spin": "down", "filling": 0.0, "share_on_the_near_atoms": 0.7, "largest_shares": {"Si8": 0.39}}], "included_correction_for_periodic_images_eV": 0.0}], "passivated_in_HSE06": [{"charge": "0", "net_spin_moment_mu_B": 0, "atoms": [{"atom": "F256", "bonds_angstrom": {"Si8": 1.62}, "iao_charge": -0.53}, {"atom": "Si8", "bonds_angstrom": {"F256": 1.62, "Si15": 2.343, "Si16": 2.351, "Si5": 2.404}, "bond_angles_degrees": [106.1, 107.0, 108.0, 110.0, 112.5, 112.9], "iao_charge": 0.59, "iao_charge_in_the_clean_stack": 0.07}], "new_bonds_angstrom": {"Si8–F256": 1.62}, "largest_move_of_a_host_atom_angstrom": {"within 5 Å": 0.03, "beyond": 0.01}, "included_correction_for_periodic_images_eV": 0.0, "near_atoms_angstrom": {"Si8": [-0.2, 0.19, 0.76], "F256": [0.2, -0.19, -0.76], "Si5": [-1.92, 1.86, 0.6], "Si15": [-1.11, -1.62, 1.94], "Si16": [1.6, 1.12, 1.97], "O123": [-2.23, 2.01, -0.97], "O121": [2.35, -2.89, -0.65], "O203": [3.53, -0.29, -1.96], "O184": [1.52, -2.01, -3.32], "Si23": [-2.36, -0.3, 3.46], "O215": [-0.87, 1.99, -3.6], "Si22": [0.3, 2.44, 3.43], "Si13": [-1.04, 3.65, 1.93], "O246": [-0.68, -0.61, -4.17], "Si12": [-3.61, 1.1, 2.1], "Al136": [-0.31, -2.3, -3.66], "Al150": [2.71, -0.76, -3.35], "O223": [2.01, 0.83, -3.88], "Al218": [0.3, 0.86, -4.47]}}], "run_times": ["r²SCAN relaxation in our DFT code, 34 runs (254 to 256 atoms): 63 to 702 s each on 16 vCPUs (AMD EPYC, AMD EPYC 9755, AMD EPYC 9R45, Intel Xeon, Intel Xeon 6975P-C, Intel Xeon Platinum 8259CL, Intel Xeon Platinum 8488C).", "search of the defect's forms with the learned potential PET-MAD, 5 runs (254 to 256 atoms): 273 to 401 s each on 16 vCPUs (AMD EPYC, Intel Xeon).", "r²SCAN single point with a search for lower states in our DFT code, 7 runs (254 to 256 atoms): 94 to 276 s each on 16 vCPUs (AMD EPYC, AMD EPYC 9755, Intel Xeon).", "r²SCAN rough single points on the proposed forms in our DFT code, 7 runs (254 to 256 atoms): 61 to 259 s each on 16 vCPUs (AMD EPYC, Intel Xeon).", "HSE06 relaxation in our DFT code, 6 runs (255 to 256 atoms): 225 to 1,316 s each on 16 vCPUs (AMD EPYC, Intel Xeon, Intel Xeon 6975P-C).", "HSE06 single point with a search for lower states in our DFT code, 5 runs (255 to 256 atoms): 433 to 1,117 s each on 32 vCPUs (AMD EPYC, Intel Xeon).", "HSE06 relaxation in our DFT code, 3 runs (254 atoms): 16 to 19 s each on one H200.", "HSE06 single point with a search for lower states in our DFT code, 3 runs (254 atoms): 31 to 41 s each on one H200.", "HISS single point with a search for lower states in our DFT code, 3 runs (254 atoms): 46 to 63 s each on one H200.", "HISS single point with a search for lower states in our DFT code, 2 runs (255 atoms): 512 to 1,071 s each on 32 vCPUs (AMD EPYC, Intel Xeon).", "TASK single point with a search for lower states in our DFT code, 4 runs (254 to 255 atoms): 87 to 277 s each on 16 vCPUs (AMD EPYC, Intel Xeon).", "relaxations with a learned potential, and not DFT, 6 runs (255 to 256 atoms): 6 to 11 s each on one shared H100."]}